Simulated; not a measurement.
{"formula": "RbZn4(BO3)3", "space_group": "P2/c", "property": "refractive index and optical absorption", "method": {"name": "r²SCAN by independent particles, moved to HSE06's gap, without excitons, local fields, phonons or spin–orbit coupling", "program": "dft", "known_error": "In our tests on 54 crystals with direct gaps over 1.2 eV, it missed the refractive index measured below the gap by 3% on average, while Abbe numbers were about a quarter too high, and absorption near the edge was often only half the measured."}, "notes": ["The remaining notes are on the crystal's structure and ground state.", "The gap in r²SCAN is typically 20 to 30% too narrow, by our tests."], "values": {"refractive_index_at_long_wavelengths": 1.64, "electronic_permittivity": 2.68, "refractive_index_at_589_nm": 1.65, "refractive_index_at_589_nm_by_polarisation": {"at 43° from c": 1.61, "along b": 1.67, "at 45° from a": 1.68}, "birefringence_at_long_wavelengths": 0.059, "birefringence_at_589_nm": 0.061, "abbe_number": 58, "onset_of_direct_absorption_at_1_per_μm_eV": 5.44, "onset_above_band_gap_eV": 0.68, "onset_of_direct_absorption_at_10_per_μm_eV": 6.7, "direct_absorption_at_589_nm_per_μm": 0, "efficiency_of_an_ideal_solar_cell_0.5_μm_thick_by_direct_absorption_percent": 0.0}, "structure": {"cell": {"a": 6.854, "b": 5, "c": 12.696, "beta": 92.46}, "sites": [["Rb", "2e", 0, 0.2289, 0.25], ["Zn", "4g", 0.209, 0.3348, 0.5609], ["Zn", "4g", 0.487, 0.1494, 0.1246], ["B", "2f", 0.5, 0.6538, 0.25], ["B", "4g", 0.1897, 0.1531, 0.9535], ["O", "2f", 0.5, 0.3773, 0.25], ["O", "4g", 0.0436, 0.2525, 0.8914], ["O", "4g", 0.2628, 0.1057, 0.4381], ["O", "4g", 0.2737, 0.2956, 0.0378], ["O", "4g", 0.4065, 0.2087, 0.669]], "relaxed_in": "r²SCAN", "starting_structure": "a measured one from the Crystallography Open Database"}, "ground_state": {"method": "r²SCAN", "program": "dft", "energy_above_hull_meV_per_atom": 4, "magnetic_order": "none"}, "notes_on_the_results": {"notes": ["Every transition is moved up by 1.34 eV, which makes the least direct gap 4.79 eV, as in HSE06. The band gap in HSE06 is 4.77 eV, and without phonons nothing is absorbed between the two.", "The transition across r²SCAN's least direct gap, at Γ, is forbidden or nearly so: its Kane energy 2|p|²/m is under 0.01 eV. The first transition at that point whose mean Kane energy is 1 eV or more lies 0.90 eV higher.", "Direct absorption that is under 1 per μm, but can still matter in a thick piece, begins at the least direct gap of 4.79 eV.", "Some polarisation reaches 1 per μm at 5.31 eV, and at 5.73 eV all of them do, a spread of 0.42 eV. The first polarisation lies along b and the last at 29° from a, 90° apart.", "Up to 12 eV, the mean ε₂, smoothed, has a peak of 2.5 at 10.5 eV.", "The onsets share the error of HSE06's gap. In our tests on crystals other than halides to which it gave 4 to 6 eV, HSE06 missed 14 measured band gaps by 0.4 eV on average, nearly always too narrow, and 28 edges of absorption by as much, either way."]}, "run_times": {"this_property": ["HSE06 single point with band energies (34 atoms, 18 k-points, bands at 6 k-points): 35 s on 16 vCPUs (AMD EPYC).", "r²SCAN single point with independent-particle optics, 2 runs (34 atoms, 40 k-points): 19 s (1 k-point for the optics, 52 empty bands) and 4.4 min (96 empty bands) on 16 vCPUs (AMD EPYC).", "Together these used 85 vCPU-minutes."]}}